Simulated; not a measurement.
{"formula": "Hf3Zr3FeAl2", "space_group": "P-62m", "property": "magnetic ordering temperature, exchange couplings and magnons", "method": {"name": "r²SCAN linear response, with a classical Monte Carlo", "program": "The DFT code and UppASD 6.0.2"}, "notes": ["The spins are turned slightly, with all the electrons free to relax, and the energy is mapped on E = −Σ J e·e over pairs of unit vectors, so a positive J favours parallel spins.", "The response is on a k-mesh of 256 points, with 192 empty bands and a smearing of 0.1 eV.", "The model leaves out anisotropy, which can hold a collinear order against a small gain.", "The Curie–Weiss temperature is much rougher than an ordering temperature, and can have the wrong sign where couplings compete.", "A coupling's neighbours are the number of such pairs that an atom of its first site has, on average.", "The values leave out spin–orbit coupling.", "The remaining notes are on the crystal's structure and ground state.", "r²SCAN puts the magnetic metals Cr, Fe and Co too low in energy beside many of their compounds, so one that has been made can seem unstable, most of all where that element is among its competing phases.", "r²SCAN can give a metal moments that are too large, or that the real one lacks, and can choose the wrong order."], "caution": "Some of these results are doubtful; see the notes after them.", "structure": {"cell": {"a": 7.874, "c": 3.342}, "sites": [["Hf", "3f", 0.2492, 0, 0], ["Zr", "3g", 0.6037, 0, 0.5], ["Fe", "1b", 0, 0, 0.5], ["Al", "2c", "1/3", "2/3", 0]], "relaxed_in": "r²SCAN", "starting_structure": "a calculated one from the Open Quantum Materials Database"}, "values": {"neel_temperature_K": null, "mean_field_temperature_K": null, "curie_weiss_temperature_K": 231, "model_keeps_the_order": false, "magnon_bandwidth_meV": null, "mean_spins_within_spheres_μB": {"Fe": 1.34}, "chief_couplings": [{"pair": "Fe–Fe", "distance_Å": 3.34, "neighbours": 2, "spins": "parallel", "J_meV": 35.0}, {"pair": "Fe–Fe", "distance_Å": 6.68, "neighbours": 2, "spins": "parallel", "J_meV": 2.3}, {"pair": "Fe–Fe", "distance_Å": 7.87, "neighbours": 6, "spins": "67% opposed", "J_meV": -0.6}, {"pair": "Fe–Fe", "distance_Å": 8.55, "neighbours": 12, "spins": "67% opposed", "J_meV": -0.8}, {"pair": "Fe–Fe", "distance_Å": 13.37, "neighbours": 2, "spins": "parallel", "J_meV": 1.8}]}, "ground_state": {"method": "r²SCAN", "program": "dft", "energy_above_hull_meV_per_atom": 36, "magnetic_order": "antiferromagnetic"}, "notes_on_the_results": {"notes": ["In this calculation it is a metal.", "All of one atom's couplings add up to: Fe +80.8 meV. In such a sum each counts as positive where it favours this order. The model fades them out between 7 and 14 Å, and each sum is of the faded ones, though the chief couplings are given whole. In the model, parallel spins lie 11 meV per spin above this order, with the structure held.", "Cooled in UppASD, the model ends in a spiral or canted state, 1.3 meV per spin below this order. That gain is 3.2% of the cooled state's energy. In that state the Fe–Fe pairs at 8.55 Å that are parallel in this order have a mean cosine of −0.50, and the Fe–Fe pairs at 8.55 Å that are opposed in this order have a mean cosine of −0.50.", "In a classical Monte Carlo (UppASD) the cooled state orders at 119 K, against 324 K in mean field. Since that state isn't the collinear order that was calculated, neither of its temperatures is given as a value."]}, "run_times": {"this_property": ["r²SCAN single point (18 atoms, 42 k-points, spin-polarised, light settings): 42 s on 4 vCPUs (AMD EPYC).", "r²SCAN single point with exchange couplings (18 atoms, 256 k-points, spin-polarised): 45 min on 16 vCPUs (AMD EPYC).", "UppASD, classical Heisenberg Monte Carlo temperature scan with the model's ground state (2 spins and 56 couplings per cell, supercells of some thousands of spins): 26 s on 16 vCPUs (Intel Xeon).", "Together these used 12 vCPU-hours."]}}